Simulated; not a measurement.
{"formula": "GdAl3(BO3)4", "space_group": "R32", "property": "magnetic ordering temperature, exchange couplings and magnons", "method": {"name": "r²SCAN fit to collinear orders' energies, with a classical Monte Carlo", "program": "The DFT code and UppASD 6.0.2", "known_error": "Our tests had too few crystals with such spins to give its error."}, "notes": ["These values belong to the calculated collinear order, which may well not be the real one, and another order would have others.", "The couplings are from the energies of collinear orders, with the relaxed crystal held. 6 runs were made, in cells of up to 40 atoms. The k-meshes have 24 to 32 points.", "The remaining notes are on the crystal's structure and ground state.", "The gap in r²SCAN is typically 20 to 30% too narrow, by our tests.", "r²SCAN can choose the wrong magnetic order, or give one to a crystal that really has none."], "caution": "The crystal's structure or ground state is in some doubt; see the notes after the results.", "structure": {"cell": {"a": 9.307, "c": 7.253}, "sites": [["Gd", "3a", 0, 0, 0], ["Al", "9d", 0.556, 0, 0], ["B", "3b", 0, 0, 0.5], ["B", "9e", 0.4424, 0, 0.5], ["O", "9e", 0.5908, 0, 0.5], ["O", "9e", 0.8513, 0, 0.5], ["O", "18f", 0.0335, 0.2185, 0.1898]], "relaxed_in": "r²SCAN", "starting_structure": "a measured one from the Crystallography Open Database"}, "values": {"curie_temperature_K": null}, "ground_state": {"method": "r²SCAN", "program": "dft", "energy_above_hull_meV_per_atom": 0, "magnetic_order": "ferromagnetic", "kind_of_order_is_decided_in_this_method": false}, "notes_on_the_results": {"notes": ["They are fitted to E = −Σ J e·e over pairs of unit vectors, so a positive J favours parallel spins. There are 3 couplings, out to 7.3 Å, which take in those of longer bonds. They have as many terms as there are energies, so nothing tests the fit. The spins are Gd 7.0 μB, by the orders' net moments.", "No coupling reaches 0.01 meV, so its spins are as good as free, and there are no values.", "The remaining notes are on the crystal's structure and ground state.", "The magnetic order is undecided, since the lowest states are too close to rank with confidence."]}, "run_times": {"this_property": ["r²SCAN single point, 4 runs (40 atoms, spin-polarised): from 13 s to 30 s (both of those: 30 k-points) on 16 vCPUs (AMD EPYC), summing to 76 s.", "r²SCAN single point, 2 runs (40 atoms, 32 k-points, spin-polarised): 28 to 29 s each on 4 vCPUs (AMD EPYC).", "Together these used 24 vCPU-minutes."]}}